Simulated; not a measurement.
{"defect": "a vacancy of O", "passivant": "2 F", "place": "5.2 Å into the amorphous Al₂O₃ from interface 1, amorphous In₃GaZn₂O₈ under amorphous Al₂O₃", "stack": "amorphous Al₂O₃ on amorphous In₃GaZn₂O₈", "series": ["the passivants of one O vacancy (at O79, a vacancy of O) in a stack of amorphous Al₂O₃ on amorphous In₃GaZn₂O₈, by the passivant", "2 F at the O vacancy of amorphous Al₂O₃ in a stack of amorphous Al₂O₃ on amorphous In₃GaZn₂O₈, by its depth at interface 1, amorphous In₃GaZn₂O₈ under amorphous Al₂O₃", "2 F, at the vacancy that O79 leaves in a stack of amorphous Al₂O₃ on amorphous InGa₃Zn₂O₈, and in stacks made from the same glass, by the channel's share of In among In and Ga"], "model": "The clean cell has 270 atoms and is 11.0 × 11.0 Å in the plane. It repeats 15 Å of amorphous In₃GaZn₂O₈ and 12 Å of amorphous Al₂O₃, with no vacuum. The periodic stack has 15 Å of amorphous In₃GaZn₂O₈ and 12 Å of amorphous Al₂O₃, with two abrupt interfaces and no hydrogen. Both glasses were melted and quenched together, with walls to keep their cations from mixing, on the learned potential NEP89, and then annealed on the learned potential PET-MAD, while a restraint kept the layers from polarising along the normal. This one was chosen from 8 that r²SCAN relaxed, by their energies, gaps, built-in fields and odd coordinations. It was quenched as InGaZnO₄, and In then replaced half of the Ga, evenly in depth and on the sites with more neighbours. r²SCAN aged it by keeping whichever of 882 local disturbances lowered it, and relaxed its atoms and its period at a fixed area. The glass rearranged on that replacement, with atoms moving by up to 2.1 Å, so a site may have other neighbours than in the InGaZnO₄ stack. It is one model of many possible local structures.", "method": "Plane-wave PAW DFT in our DFT code, with waves that fade out about a cutoff of 510 eV and end at 561, the one k-point (¼, ¼, ¼) and 0.01 eV of Gaussian smearing. The meta-GGA r²SCAN and the screened hybrid HSE06 each relaxed all the atoms, at a fixed lattice. The learned potential PET-MAD, which knows no charge, relaxed 62 starts of the bare defect and 56 with the passivant, and proposed their forms. Rough neutral single points, and then the relaxed states' orbitals, suggested which charges could be stable with the Fermi level between about -0.2 and 3.9 eV on HSE06's scale below. No charge past ±4 was tried, nor past ±2 in a cell that differs from the clean one only by an O atom or an added H. r²SCAN relaxed the likeliest forms, and any that were built by rule, with the charge +2, +1 or 0 when bare and 0 with the passivant. In each charge that the bare defect or the passivated one held, it also relaxed any new form among the lowest two that another learned potential found from those forms and 32 or more distortions. For the bare and the passivated defect that search had two rounds, whose starts and forms are counted together, repeats included. The second had more and other distortions, and handed up to twice as many forms to r²SCAN. HSE06 relaxed the lowest of them, and further starts. Each charge's lowest state was then solved again with a free spin and a search for lower electronic states. A charge counts only if it stays at the defect, and its periodic images are removed by this study's own solution of Komsa and Pasquarello's model for layered dielectrics. The single points are only of the charges that HSE06 holds. So small a cell can't show a shallow level. A layer's band edges are calculated apart, in the same functional on a k-mesh, and lined up by the potential at its inner atoms. They are the bulk material's, and lack a thin layer's confinement, though a monolayer's are those of the lone sheet. A crystal's have r²SCAN's shift from spin–orbit coupling, which nothing else has, and a glass's lie in the tails of its bands. No energy has vibrations or temperature.", "known_errors": "Against 10 measured activation energies of H₂'s reaction with dangling bonds and of the H's loss, with zero-point terms, HSE06 was 0.35 eV off on average (16% of their size). That missed our marks, but beat predicting no change between like cases. The others' mean misses were: HISS 0.36 eV (17%), r²SCAN 0.39 eV (18%). At the Si and Ge of a channel, its barriers counted from H₂ in the gas were on average 0.33 eV too low (21%), and its energies to free an H atom 0.48 eV too high (18%). Some of the measured barriers count from H₂ dissolved in the oxide, which could move that first error by 0.1 eV (6%) either way. Those are all in Si, SiGe, SiC or SiO₂, and no other material's, passivant's or step's energy was checked. r²SCAN's anharmonic X–H stretches were on average 2.6% from 12 measured ones, some of them on free surfaces. That failed our check, as it did no better between like cases than predicting no change. Against 10 measured levels of dangling bonds at Si and SiC under SiO₂, HSE06 was 0.58 eV off on average (28% of the gap). That failed our check, as it did no better between like cases than predicting no change. On Si its +1/0 levels were on average 0.31 eV too low (28%), and its 0/−1 levels 0.13 eV too high (12%). On SiC those of a C adatom over a second-layer C, which may not be the measured centre, were 2.01 eV too high (62%). Against 46 measured levels of main-group defects in bulk crystals, placed in the middle of such stacks' channels, HSE06 gave a value for 43, and was 0.13 eV off on average (7% of the gap). That missed our marks, but beat predicting no change between like cases. Against 24 measured levels of transition metals placed likewise, HSE06 was 0.18 eV off on average (13% of the gap). That passed our check. Against 9 measured levels in insulators, which are less surely assigned, HSE06 gave a value for 7, and was 0.54 eV off on average (8% of the insulator's calculated gap), mostly too low. That missed our marks, but beat predicting no change between like cases. Against 36 measured valence offsets at insulators, HSE06 was 0.73 eV off on average (36% of their size), mostly too low. That missed our marks, but beat predicting no change between like cases. HSE06's isotropic hyperfine couplings were a median of 22% from 9 measured ones. That missed our marks, but beat predicting no change between like cases. A 4×4 k-mesh moved r²SCAN's formation energies of seven defects by up to 0.03 eV (about 1%) in a stack on Si that is 12 Å wide, and a Si vacancy's by 0.18 eV (about 5%) in one of 11 Å. The search for forms had one round unless the method says two, and it can miss a lower one, above all in a glass. After one round, a harder search put some charge over 0.1 eV lower in r²SCAN in 18 of 70 random defects, by 0.55 eV on average (19% of those formation energies) and up to 1.3. After two, a third round did so in 8 of 50 others, by 0.47 eV on average (23% of those formation energies) and up to 1.0. A state with fewer than two unpaired electrons had our DFT code's light search for lower electronic states, and its standard one lowered none of 180 such states. In 139 defects, VASP's r²SCAN levels on the same structures differed by 0.02 eV on average (0.8% of the first layer's HSE06 gap). In 73 cases drawn at random, a wider search from another seed found a passivated form over 0.1 eV lower in r²SCAN for 21, by up to 3.44 eV (74% of its binding energy). In 69 cases, VASP's r²SCAN binding energy on the same structures differed by 0.03 eV on average (0.5%).", "notes": ["The lone interstitial: In HSE06's charge −1 it brings the new bonds Al154–F271, Al161–F271 and Al170–O222.", "Bare: In r²SCAN charge +2 lies 0.52 eV lower, by its relaxation alone, once the defect has moved to a site nearby, which isn't counted here.", "Bare: No vacancy was annealed. An ionic glass can close up around an ionised one, so charge +2 may reach lower forms, which would raise its levels. In two bulk cells of amorphous IGZO, anneals gained 0.5 to 0.9 eV, though much of that may have been the glass's own ageing.", "Bare: The defect may have further levels in its own layer's wider gap, since a charge whose orbital lies in the bands of amorphous In₃GaZn₂O₈ can't be kept on it here.", "Bare: At a level outside the gap of amorphous In₃GaZn₂O₈, one of the two charges would in time give its carrier to those bands. It stays at the defect here, since this thin cell's gap is wider or its own atoms hold it.", "With the passivant: No other charge was run, as no form had an orbital at the defect that could take one in that range. This cell can't show a shallow level.", "With the passivant: The defect may have further levels in its own layer's wider gap, since a charge whose orbital lies in the bands of amorphous In₃GaZn₂O₈ can't be kept on it here."], "conventions": "Edges, levels and orbitals count from each functional's own valence edge of amorphous In₃GaZn₂O₈, where that layer comes nearest to the bare defect, though a lone interstitial inside that layer counts from the edge at its own place. A built-in field makes that edge vary with depth, which moves any energy that changes the charge. A binding energy is what it takes to remove the passivant, and a reaction energy is negative where passivation gives energy off. An energy at an edge or at mid-gap has the Fermi level there in amorphous In₃GaZn₂O₈, and each defect in its lowest held charge. Atoms keep their numbers in the clean stack, added ones follow those, and z runs across the layers. Each near atom is at its periodic image nearest the defect, so a bond may cross the cell's edge. An IAO charge is an atom's charge in our DFT code's intrinsic atomic orbitals.", "band_edges_eV": {"HSE06": {"amorphous In₃GaZn₂O₈": {"valence": 0.0, "conduction": 2.26}, "amorphous Al₂O₃": {"valence": -0.09, "conduction": 5.35}}, "HISS": {"amorphous In₃GaZn₂O₈": {"valence": 0.0, "conduction": 3.19}, "amorphous Al₂O₃": {"valence": -0.18, "conduction": 6.33}}, "TASK": {"amorphous In₃GaZn₂O₈": {"valence": 0.0, "conduction": 2.07}, "amorphous Al₂O₃": {"valence": -0.21, "conduction": 5.91}}, "r²SCAN": {"amorphous In₃GaZn₂O₈": {"valence": 0.0, "conduction": 1.18}, "amorphous Al₂O₃": {"valence": -0.11, "conduction": 4.26}}}, "binding_energy_eV": {"against 2 free F atoms": {"with both in charge 0": {"HSE06": 11.88, "HISS": 12.4, "r²SCAN": 12.6}, "at the valence edge": {"HSE06": 4.84, "HISS": 3.99, "r²SCAN": 7.31}, "at mid-gap": {"HSE06": 7.1, "HISS": 7.17, "r²SCAN": 8.49}, "at the conduction edge": {"HSE06": 9.36, "HISS": 10.36, "r²SCAN": 9.67}}, "against 2 separate atoms of interstitial F, as found at one place 4.8 Å into the amorphous Al₂O₃": {"at the valence edge, where HSE06 gives that the charge −1": {"HSE06": 2.58, "r²SCAN": 2.53}, "at mid-gap, where HSE06 gives that the charge −1": {"HSE06": 2.58, "r²SCAN": 2.53}, "at the conduction edge, where HSE06 gives that the charge −1": {"HSE06": 2.58, "r²SCAN": 2.53}}}, "reaction_energy_at_mid-gap_eV": {"exchanging atoms with F₂ molecules": {"HSE06": -5.55, "HISS": -5.88, "r²SCAN": -6.78}, "from 2 HF, giving off H₂": {"HSE06": 0.26, "HISS": 0.21, "r²SCAN": -1.15}}, "effect on the gap of amorphous In₃GaZn₂O₈": {"bare, it has the charge +2 across the gap, as a fixed charge or an ionised donor; with the passivant, it is neutral across the gap": ["HSE06", "HISS", "r²SCAN"]}, "lowest_held_charges_as_the_Fermi_level_rises_through_that_gap": {"bare": {"HSE06": ["+2"], "HISS": ["+2"], "TASK": ["+2"], "r²SCAN": ["+2"]}, "passivated": {"HSE06": ["0"], "HISS": ["0"], "r²SCAN": ["0"]}}, "charge_transition_levels_eV": {"bare": {"+2/+1, which are never the lowest together in HSE06": {"HSE06": 3.89, "HISS": 4.59, "TASK": 3.0, "r²SCAN": 2.94}, "+2/0": {"HSE06": 3.52, "HISS": 4.21, "TASK": 2.81, "r²SCAN": 2.64}, "+1/0, which are never the lowest together in HSE06": {"HSE06": 3.16, "HISS": 3.82, "TASK": 2.61, "r²SCAN": 2.35}}, "passivated": "No deep level was found."}, "agreement_of_the_functionals": {"spread_of_the_binding_energy_at_mid-gap": "1.39 eV, or 20% of HSE06's binding energy", "all_give_the_reaction_with_the_elements_one_sign": true, "all_give_one_effect_on_the_gap": true}, "bare_at_mid-gap_in_HSE06": [{"charge": "+2", "net_spin_moment_mu_B": 0, "atoms": [{"atom": "Al154", "bonds_angstrom": {"O205": 1.706, "O215": 1.743, "O210": 1.771, "O98": 1.842}, "bond_angles_degrees": [88.4, 93.4, 101.4, 114.4, 127.8, 133.6], "iao_charge": 1.32, "iao_charge_in_the_clean_stack": 1.32}, {"atom": "Al156", "bonds_angstrom": {"O212": 1.765, "O228": 1.79, "O196": 1.796, "O239": 1.804}, "bond_angles_degrees": [85.3, 86.9, 100.9, 103.0, 108.9, 150.2], "iao_charge": 1.33, "iao_charge_in_the_clean_stack": 1.32}, {"atom": "Al161", "bonds_angstrom": {"O71": 1.764, "O217": 1.785, "O244": 1.795, "O255": 1.83}, "bond_angles_degrees": [96.1, 96.2, 106.2, 108.6, 112.3, 135.9], "iao_charge": 1.39, "iao_charge_in_the_clean_stack": 1.35}, {"atom": "Al174", "bonds_angstrom": {"O196": 1.726, "O270": 1.747, "O217": 1.777, "O98": 1.847}, "bond_angles_degrees": [91.5, 104.5, 107.1, 114.2, 117.1, 118.1], "iao_charge": 1.36, "iao_charge_in_the_clean_stack": 1.34}, {"atom": "Zn44", "bonds_angstrom": {"O193": 1.864, "O138": 1.88, "O104": 2.089, "O74": 2.097}, "bond_angles_degrees": [89.4, 89.9, 100.8, 109.3, 109.9, 143.8], "iao_charge": 1.51, "iao_charge_in_the_clean_stack": 1.52}, {"atom": "O264", "bonds_angstrom": {"Al178": 1.775, "In14": 2.099, "Ga11": 2.174}, "bond_angles_degrees": [87.7, 114.6, 150.6], "iao_charge": -0.88, "iao_charge_in_the_clean_stack": -1.0}, {"atom": "O134", "bonds_angstrom": {"Al149": 1.749, "Al182": 1.759, "Al171": 1.955}, "bond_angles_degrees": [93.8, 116.4, 132.8], "iao_charge": -0.9, "iao_charge_in_the_clean_stack": -0.89}, {"atom": "Al179", "bonds_angstrom": {"O112": 1.736, "O216": 1.75, "O106": 1.772, "O62": 1.831}, "bond_angles_degrees": [90.7, 106.5, 106.6, 108.1, 119.2, 126.1], "iao_charge": 1.27, "iao_charge_in_the_clean_stack": 1.27}], "distances_across_the_defect_angstrom": {"Al154–Al174": 2.93, "Al154–Al156": 3.0, "Al156–Al174": 3.2, "Al161–Al174": 3.32, "Al154–Al161": 3.96, "Al156–Al161": 4.15}, "new_bonds_angstrom": {"Ga11–O264": 2.17, "Zn44–O104": 2.09, "O73–Al151": 1.92, "O134–Al171": 1.96}, "broken_bonds_angstrom": {"Zn44–O264": 3.01, "O134–Al179": 2.92, "Al151–O233": 2.76, "Al171–O205": 3.3}, "largest_move_of_a_host_atom_angstrom": {"within 5 Å": 1.44, "beyond": 0.71}, "included_correction_for_periodic_images_eV": 0.25}], "passivated_in_HSE06": [{"charge": "0", "net_spin_moment_mu_B": 0, "atoms": [{"atom": "F271", "bonds_angstrom": {"Al161": 1.871, "Al154": 1.893}, "bond_angles_degrees": [119.1], "iao_charge": -0.51}, {"atom": "F272", "bonds_angstrom": {"Al156": 1.831, "Al154": 1.896}, "bond_angles_degrees": [114.6], "iao_charge": -0.46}, {"atom": "Al154", "bonds_angstrom": {"O215": 1.786, "O205": 1.805, "F271": 1.893, "F272": 1.896, "O98": 1.998, "O210": 1.998}, "iao_charge": 1.35, "iao_charge_in_the_clean_stack": 1.32}, {"atom": "Al156", "bonds_angstrom": {"O212": 1.766, "O239": 1.776, "F272": 1.831, "O196": 1.833, "O228": 1.852}, "iao_charge": 1.34, "iao_charge_in_the_clean_stack": 1.32}, {"atom": "Al161", "bonds_angstrom": {"O71": 1.851, "O217": 1.867, "F271": 1.871, "O255": 1.874, "O244": 1.944}, "iao_charge": 1.36, "iao_charge_in_the_clean_stack": 1.35}, {"atom": "Al174", "bonds_angstrom": {"O196": 1.736, "O270": 1.759, "O217": 1.773, "O98": 1.876}, "bond_angles_degrees": [89.1, 106.5, 110.0, 112.6, 115.0, 119.5], "iao_charge": 1.36, "iao_charge_in_the_clean_stack": 1.34}], "distances_across_the_defect_angstrom": {"Al154–Al174": 2.96, "Al156–Al174": 3.05, "Al154–Al156": 3.14, "Al161–Al174": 3.15, "Al154–Al161": 3.25, "Al156–Al161": 3.91}, "new_bonds_angstrom": {"Al154–F271": 1.89, "Al154–F272": 1.9, "Al156–F272": 1.83, "Al161–F271": 1.87}, "largest_move_of_a_host_atom_angstrom": {"within 5 Å": 0.28, "beyond": 0.14}, "included_correction_for_periodic_images_eV": 0.0, "near_atoms_angstrom": {"F272": [0.85, -0.02, 0.2], "F271": [-1.38, -0.15, -0.31], "Al154": [0.07, -0.14, -1.53], "Al161": [-1.04, 0.01, 1.52], "O217": [-0.9, 1.84, 1.15], "Al174": [0.28, 2.41, -0.05], "O71": [-1.02, -1.83, 1.34], "O98": [-0.33, 1.81, -1.72], "O205": [0.95, -1.7, -1.74], "Al156": [2.61, 0.47, 0.21], "O210": [1.83, 0.52, -2.2], "O196": [1.97, 2.19, 0.24], "O244": [0.17, 0.23, 3.03], "O215": [-1.16, -0.43, -2.78], "O212": [2.89, 0.07, 1.91], "O228": [3.26, -1.09, -0.56], "Al145": [-1.88, -3.02, 0.25], "O255": [-2.66, -0.03, 2.46], "Al165": [1.8, -0.53, 3.18], "O137": [-2.72, -2.56, -1.32], "O270": [-0.11, 4.06, -0.54], "Al164": [-2.4, -1.72, -2.84], "O239": [4.15, 1.2, -0.32]}}], "higher_forms_with_the_passivant": {"charge 0": {"r²SCAN": [{"eV_higher": 0.24, "net_spin_moment_mu_B": 0, "new_bonds_angstrom": {"O134–Al171": 2.11, "Al154–F271": 1.97, "Al154–F272": 1.88, "Al156–F271": 1.83, "Al161–F271": 2.17, "Al161–F272": 1.85, "Al170–O222": 2.25, "Al174–O236": 1.91}, "broken_bonds_angstrom": {"O98–Al174": 2.96, "Al150–O236": 2.4, "Al165–O222": 2.71, "Al187–O249": 2.49}}, {"eV_higher": 0.36, "net_spin_moment_mu_B": 0, "new_bonds_angstrom": {"O134–Al171": 2.18, "Al154–F271": 1.81, "Al156–F271": 1.95, "Al158–F272": 1.89, "Al174–F272": 1.77}, "broken_bonds_angstrom": {"O97–Al187": 2.51, "O98–Al174": 2.71}}]}}, "run_times": ["r²SCAN relaxation in our DFT code, 38 runs (269 to 271 atoms): 64 to 535 s each on 16 vCPUs (AMD EPYC, Intel Xeon).", "search of the defect's forms with the learned potential PET-MAD, 6 runs (269 to 271 atoms): 255 to 633 s each on 16 vCPUs (AMD EPYC, Intel Xeon).", "r²SCAN single point with a search for lower states in our DFT code, 6 runs (269 to 271 atoms): 129 to 342 s each on 16 vCPUs (AMD EPYC, Intel Xeon).", "r²SCAN rough single points on the proposed forms in our DFT code, 17 runs (269 to 271 atoms): 29 to 213 s each on 16 vCPUs (AMD EPYC, Intel Xeon).", "relaxations with a learned potential, and not DFT, 10 runs (269 to 271 atoms): 9 to 21 s each on one shared H100.", "HSE06 relaxation in our DFT code, 6 runs (269 to 271 atoms): 16 to 32 s each on one H200.", "HSE06 single point with a search for lower states in our DFT code (270 atoms): 598 s on 32 vCPUs (AMD EPYC).", "HSE06 single point with a search for lower states in our DFT code, 5 runs (269 to 271 atoms): 34 to 43 s each on one H200.", "HISS single point with a search for lower states in our DFT code, 3 runs (269 to 271 atoms): 51 to 61 s each on one H200.", "HISS single point with a search for lower states in our DFT code (270 atoms): 909 s on 32 vCPUs (Intel Xeon).", "HISS single point with a search for lower states in our DFT code (269 atoms): 61 s on one H100.", "TASK single point with a search for lower states in our DFT code, 4 runs (269 to 270 atoms): 136 to 455 s each on 16 vCPUs (AMD EPYC).", "HSE06 relaxation in our DFT code (271 atoms): 261 s on 16 vCPUs (AMD EPYC)."]}